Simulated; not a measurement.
{"formula": "CdIn4P4Se", "space_group": "R3m", "property": "point defect", "of": {"defect": "interstitial H"}, "method": {"name": "HSE06 supercell at one k-point, with the atoms held where r²SCAN+rVV10 left them after a search in PBEsol, and corrected for its size", "program": "VASP 6.6.1, with our DFT code for the band gap and the permittivities, and pydefect 0.10.1 for the correction", "known_error": "Hydrogen's levels were 0.09 eV from measured ones on average in eight semiconductors."}, "notes": ["Charges from +1 to −1 were calculated, in a supercell of 70 atoms whose images lie 11.1 Å apart. There, at one mean-value k-point, away from Γ, VASP relaxed twelve defect structures with PBEsol, and then, with r²SCAN+rVV10, the best at each charge that the defect held. A relaxation stops, often at its first step in the second functional, once it is predicted to gain under 4 meV more in the first or 8 meV in the second, and that gain is counted. One that runs out of steps may have up to 50 meV left. The size correction (after Kumagai and Oba) uses a static permittivity of 12.1 to 12.2 by axis.", "Only its likeliest places were calculated, so a lower one may have been missed. Only the nearest neighbours are listed, so longer bonds may be left out.", "A shallow level's depth isn't the hybrid's own, since the model takes its mass and permittivity from the study in r²SCAN."], "caution": "The crystal's structure or ground state is in some doubt; see the notes after the results.", "values": {"host_band_gap_eV": 1.25, "stable_charges": [1, 0], "transition_levels": [{"charges": "+1/0", "above_valence_band_eV": 1.25, "below_conduction_band_eV": 0.0, "kind": "shallow donor"}]}, "structure": {"cell": {"a": 4.178, "c": 51.618}, "sites": [["Cd", "3a", 0, 0, 0], ["In", "3a", 0, 0, 0.1957], ["In", "3a", 0, 0, 0.3977], ["In", "3a", 0, 0, 0.5945], ["In", "3a", 0, 0, 0.7967], ["P", "3a", 0, 0, 0.0484], ["P", "3a", 0, 0, 0.2455], ["P", "3a", 0, 0, 0.4475], ["P", "3a", 0, 0, 0.8464], ["Se", "3a", 0, 0, 0.645]], "relaxed_in": "r²SCAN+rVV10", "starting_structure": "a calculated one, made by putting other elements into a structure from the Materials Project or the Crystallography Open Database and relaxing it with the learned potential PET-OMat"}, "ground_state": {"method": "r²SCAN+rVV10", "program": "our DFT code", "energy_above_hull_meV_per_atom": 11, "magnetic_order": "none"}, "notes_on_the_results": {"notes": ["VASP then ran HSE06 on two of the defect's structures and on the perfect cell, with the atoms held. Those are the states that were stable in r²SCAN or might become so, and the hybrid hasn't tested any other charge. The valence-band top is the perfect cell's highest level, moved by r²SCAN's step from its k-point to the true top, and the gap of 1.2 eV is HSE06's by our DFT code.", "As the Fermi level rises through the gap, the defect's charge goes from +1 to 0. (+1/0) is shallow: no deeper state of its electron was found, and a hydrogen-like model with a calculated band mass of 0.098 free-electron masses binds it by under 0.01 eV. No negative state was found to be stable in the gap (though the crossing (+1/−1) lies only 0.06 eV inside the conduction band).", "Counting from the valence-band top, the study from r²SCAN+rVV10's energies, in the same gap, has (+1/−1) at 1.17 eV.", "At a charge of +1, it has 1 P at 1.42 Å.", "The remaining notes are on the crystal's structure and ground state.", "At its size, the gap in r²SCAN+rVV10 is typically 20 to 40% too narrow, by our tests, and can be under half the real one."]}, "run_times": {"this_property": ["Our DFT code, r²SCAN single point, 2 runs (10 atoms): 10 s (49 k-points) and 15 s (196 k-points) on 4 vCPUs.", "Our DFT code, r²SCAN single point with band energies, 2 runs (10 atoms, 121 k-points): 14 s (bands at 3 k-points) and 24 s (bands at 72 k-points) on 4 vCPUs (AMD EPYC).", "Our DFT code, HSE06 single point with band energies (10 atoms, 100 k-points, bands at 1 k-point): 2.1 min on 16 vCPUs (AMD EPYC).", "Our DFT code, r²SCAN single point with band energies (10 atoms, 100 k-points, bands at 4 k-points): 13 s on 4 vCPUs (AMD EPYC).", "Our DFT code, r²SCAN DFPT Γ-point phonons, permittivity and Born charges with their ground state (10 atoms, 121 k-points, 484-point k-mesh for the density and further k-points of its own for the field's response): 2.1 min on 16 vCPUs (AMD EPYC).", "pydefect, finite-size charge corrections, 18 runs: 2 to 5 s each on 4 vCPUs (AMD EPYC), summing to 56 s.", "Its runs, timed or not, include those on the perfect crystal, and the semilocal search for the defect's structures."]}}